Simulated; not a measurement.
{"formula": "TiNiPt6", "space_group": "P4/mmm", "property": "magnetic ground state among collinear orders", "method": {"name": "r²SCAN", "program": "dft", "known_error": "On metals of V to Ni other than oxides and halides in our tests, it told rightly whether a magnet has a net moment or is an antiferromagnet in 82 of 96, made strong magnets' net moments 14% too large on average, and gave moments to 13 of 22 that have no magnetic order. Its competing phases and elements may have used one too. Put on one zero, their energies agreed within 0.13 meV per atom in nine of ten, but about one magnetic run in fifty ended in another state."}, "notes": ["The moments are spins alone, and a site's is that within a sphere whose radius is about 0.4 of its atom's shortest bond.", "The values with spin–orbit coupling rest on a further run, with no atom moved and the spins started along c. All the others leave it out.", "r²SCAN can give a metal moments that are too large, or that the real one lacks, and can choose the wrong order."], "caution": "Some of these results are doubtful; see the notes after them.", "structure": {"cell": {"a": 5.499, "c": 3.886}, "sites": [["Ti", "1a", 0, 0, 0], ["Ni", "1c", 0.5, 0.5, 0], ["Pt", "2f", 0, 0.5, 0], ["Pt", "4k", 0.249, 0.249, 0.5]], "relaxed_in": "r²SCAN", "starting_structure": "a calculated one from the Alexandria database"}, "values": {"magnetic_order": "antiferromagnetic", "kind_of_order_is_decided_in_this_method": true, "net_moment_μB_per_formula_unit": 0.0, "site_moments_μB": {"Ni": [1.09, -1.09]}, "with_spin_orbit": {"sizes_of_spin_moments_μB": {"Ni": 1.04}}, "without_it_on_the_same_k_points": {"sizes_of_spin_moments_μB": {"Ni": 1.09}}, "list_of_orders": [{"order": "the ground state's order (spins opposed in none of the Ni–Ni pairs at 3.87 Å and all at 5.51 Å)", "energy_meV_per_magnetic_atom": -48}, {"order": "spins opposed in all of the Ni–Ni pairs at 3.87 Å and half at 5.51 Å", "energy_meV_per_magnetic_atom": -47}, {"order": "spins opposed in none of the Ni–Ni pairs at 3.87 Å and half at 5.51 Å", "energy_meV_per_magnetic_atom": -35}, {"order": "spins opposed in all of the Ni–Ni pairs at 3.87 Å and all at 5.51 Å", "energy_meV_per_magnetic_atom": -31}, {"order": "parallel spins", "energy_meV_per_magnetic_atom": 0}]}, "ground_state": {"method": "r²SCAN", "program": "dft", "energy_above_hull_meV_per_atom": 0}, "notes_on_the_results": {"notes": ["By their coarse meshes of k-points, the list's energies can be several meV off.", "Spins are parallel out to 3.89 Å, and opposed in all of the Ni–Ni pairs at 5.50 Å and in all at 6.73 Å. The spins form alternating (110) layers, 3.9 Å apart.", "This is the lowest state found from seven collinear starts. The list's distances and energies, per Ni, are from rougher runs with fewer k-points, on the structure relaxed from parallel spins. With the two compared states relaxed and with the full k-points, this state lies 62 meV per Ni below parallel spins. The list leaves out further states, from −1.5 up.", "By our own fit to the orders' energies, the couplings compete. So a non-collinear order, which this search leaves out, may be lower."]}}